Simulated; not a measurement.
{"formula": "NiCu3", "space_group": "Pmmn", "property": "relaxed structure and formation energy", "method": {"name": "r²SCAN", "program": "dft", "known_error": "On alloys and other crystals with few anions or none in our tests, it missed measured formation enthalpies by 0.05 eV per atom and volumes by 1.5% on average. Its competing phases and elements may have used one too. Put on one zero, their energies agreed within 0.13 meV per atom in nine of ten, but about one magnetic run in fifty ended in another state."}, "notes": ["A learned potential took the relaxation's first steps, and DFT finished it. No distortion of lower symmetry was looked for, except any that an order of spins or orbitals brings, so the crystal may be unstable against one.", "The hull is built from a list of measured and predicted phases of these elements, in the same method. Most of those were relaxed by a learned potential and then loosely by DFT, which in a few left the potential's cell as it was.", "In our tests the cohesive energies of 22 transition metals missed by 0.4 eV per atom on average, and a compound carries its elements' errors in proportion.", "The states at the Fermi level are averaged over about 0.1 eV.", "A label such as Cu1 counts that element's sites, in the structure's order.", "The formation energy is relative to ferromagnetic fcc Ni and fcc Cu."], "caution": "Some of these results are doubtful; see the notes after them.", "values": {"formation_energy_eV_per_atom": 0.04, "energy_above_hull_meV_per_atom": 40, "cohesive_energy_eV_per_atom": 4.04, "band_gap_eV": 0.0, "states_at_fermi_level_per_eV_per_atom": 0.4, "unenhanced_sommerfeld_coefficient_mJ_per_K2_per_mol_of_atoms": 0.95, "density_g_per_cm3": 9.28, "volume_Å3_per_atom": 11.15, "magnetic_order": "none", "dimensions_of_bonding": 3, "is_polar": false, "nearest_neighbours_Å": {"Cu–Cu": 2.48, "Ni–Cu": 2.49}, "neighbours": {"Ni": "12 Cu at 2.49 to 2.52 Å [anticuboctahedron]", "Cu1": "8 Cu (2 at 2.48, 2 at 2.50 and 4 at 2.51 Å) and 4 Ni (2 at 2.51 and 2 at 2.52 Å) [anticuboctahedron]", "Cu2": "8 Cu at 2.48 to 2.53 Å and 4 Ni (1 at 2.49, 1 at 2.50 and 2 at 2.51 Å) [anticuboctahedron]"}, "shortest_distances_of_other_pairs_Å": {"Ni–Ni": 3.56}, "lowest_mixture_of_other_formulas": [{"formula": "Cu", "share_of_atoms": 0.75}, {"formula": "Ni", "share_of_atoms": 0.25}], "energy_above_that_mixture_meV_per_atom": 40}, "measured": ["Measured on Cu0.75Ni0.25 (alloy, Fm-3m): band gap 0 eV (metallic, no gap)."], "structure": {"origin_choice": 2, "cell": {"a": 4.112, "b": 5.038, "c": 4.305}, "sites": [["Ni", "2a", 0.25, 0.25, 0.1692], ["Cu", "2b", 0.25, 0.75, 0.1672], ["Cu", "4e", 0.25, 0.5006, 0.6697]], "relaxed_in": "r²SCAN", "before_relaxation": {"source": "a calculated one from the Alexandria database", "space_group": "Pmmn", "origin_choice": 2, "cell": {"a": 4.175, "b": 5.062, "c": 4.394}, "sites": [["Ni", "2a", 0.25, 0.25, 0.167], ["Cu", "2b", 0.25, 0.75, 0.1652], ["Cu", "4e", 0.25, 0.5007, 0.6678]]}}, "notes_on_the_results": {"notes": ["Another structure of this formula, one built by analogy with a form of PdCu₃, in space group P4/mmm, lies 15 meV per atom below the crystal. That structure has a formation energy of 0.025 eV per atom and 11.1 Å³ per atom, and is listed with 28 atoms in its primitive cell. On its own mesh of k-points, that structure's gap is zero in r²SCAN.", "No lower state came from starting with parallel or opposed spins."]}, "run_times": {"relaxation_and_ground_state": ["The learned potential PET-OMat, first guess at the structure, which DFT may not use (8 atoms): 11 s on 4 vCPUs (AMD EPYC).", "r²SCAN single point, 9 runs (8 atoms): from 13 s (360 k-points, light settings) to 40 s (360 k-points, spin-polarised, light settings) on 4 vCPUs (AMD EPYC), summing to 3.2 min.", "r²SCAN single point, 4 runs (16 atoms, spin-polarised, light settings): from 10 s (180 k-points) to 19 s (192 k-points) on 16 vCPUs (AMD EPYC), summing to 60 s.", "r²SCAN relaxation, 2 runs (8 atoms): 10 s (420 k-points, 5 steps) and 13 s (1,008 k-points, 4 steps) on 16 vCPUs (AMD EPYC).", "r²SCAN single point with band energies (8 atoms, 490 k-points, bands at 390 k-points): 13 s on 16 vCPUs (AMD EPYC).", "Together these used 39 vCPU-minutes."]}}